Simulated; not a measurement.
{"formula": "Fe2As3Se", "space_group": "Pm", "property": "orbital make-up of the electronic states", "method": {"name": "r²SCAN, with Löwdin's projections of the states", "program": "our DFT code", "known_error": "In our tests on 61 crystals, our DFT code and VASP agreed within 0.05 eV on a centre and 1 point on a share nine times in ten, but another choice of orbitals often changes a share by 10 to 60% of itself, and typically moves a centre by 0.1 eV, or by 0.3 for an early metal's d and 0.7 for a metal's p."}, "notes": ["Our DFT code projects the states on free atoms' orbitals, made orthogonal by Löwdin's method, and our own script averages over energy, so counts and shares are approximate.", "A shell's centre is the mean energy of the middle 80% of its filled states, over all its element's atoms, and its marks are the means around their 10% and 90% points. Its count includes its share of the bonds, so a formally empty shell has one too.", "Energies are from the Fermi level, and states are counted down to −12 eV, or −17 for As 4s, As 4p and Se 4p. A shell may have gaps between its marks, so its centre is a mean and needn't be a level. Weight in a distant band can pull a mark far out, and the centre too.", "Densities of states are of both spins, and are converged to about 5%, except beside narrow peaks and in dips. Those at the Fermi level are averaged over about 0.1 eV, so beside a steep edge they take in its tail.", "The rest of the states lies in shells that aren't named, such as most elements' outer s, or in no orbital, as between the atoms. Most metals' empty p shells aren't projected on, so their neighbours' counts and shares take in part of that weight.", "These states are calculated without spin–orbit coupling, which would split Se 4p.", "The remaining notes are on the crystal's structure and ground state.", "r²SCAN can give a metal moments that are too large, or that the real one lacks, and can choose the wrong order."], "structure": {"cell": {"a": 5.117, "b": 3.106, "c": 5.933, "beta": 90.48}, "sites": [["Fe", "1a", 0, 0, 0], ["Fe", "1b", 0.4962, 0.5, 0.4976], ["As", "1a", 0.1813, 0, 0.6332], ["As", "1a", 0.8138, 0, 0.3638], ["As", "1b", 0.6925, 0.5, 0.8539], ["Se", "1b", 0.3145, 0.5, 0.1308]], "relaxed_in": "r²SCAN", "starting_structure": "a calculated one from the Open Quantum Materials Database"}, "values": {"filled_shells": {"Fe 3d": {"electrons_per_atom": 6.9, "centre_eV": -1.79, "lower_mark_eV": -4.1, "upper_mark_eV": -0.5}, "As 4s": {"electrons_per_atom": 1.7, "centre_eV": -10.99, "lower_mark_eV": -13.3, "upper_mark_eV": -6.4}, "As 4p": {"electrons_per_atom": 3.4, "centre_eV": -3.51, "lower_mark_eV": -7.6, "upper_mark_eV": -1.1}, "Se 4p": {"electrons_per_atom": 4.2, "centre_eV": -4.39, "lower_mark_eV": -7.1, "upper_mark_eV": -1.7}}, "states_at_the_fermi_level_per_eV_per_atom": 0.2, "mean_states_per_eV_per_atom_in_ranges_from_the_fermi_level": {"−1.5 to 0 eV": 0.98, "−0.3 to 0 eV": 0.41, "0 to 0.3 eV": 0.17, "0 to 1.5 eV": 0.32}, "shares_at_the_fermi_level_percent": {"Fe 3d": 68, "As 4p": 20, "Se 4p": 7, "As 4s": 2, "the rest": 4}, "states_at_the_fermi_level_per_eV_per_atom_of_its_element": {"Fe 3d": 0.4, "As 4s": 0.006, "As 4p": 0.078, "Se 4p": 0.082}}, "ground_state": {"method": "r²SCAN", "program": "our DFT code", "energy_above_hull_meV_per_atom": 31, "magnetic_order": "ferrimagnetic"}, "notes_on_the_results": {"notes": ["Within 1.5 eV of the Fermi level the density of states, per eV and atom and averaged over about 0.1 eV, is highest (1.50) at −1.25 eV. Within 1.5 eV of the Fermi level it is lowest (0.16) at +0.15 eV."]}, "run_times": {"this_property": ["Our DFT code, r²SCAN single point with density of states (6 atoms, 462 k-points, 3,003-point k-mesh for the density of states, spin-polarised): 1.9 min on 16 vCPUs (AMD EPYC)."]}}